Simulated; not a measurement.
{"title": "Sn dissolved in NbSi₂", "series": ["Guests in NbSi₂, between the sites", "Guests in NbSi₂, on the Nb site", "Guests in NbSi₂, on the Si site", "Sn in silicides, between the sites", "Sn in silicides, on a metal's site", "Sn in silicides, on a non-metal's site"], "method": "Plane-wave PAW DFT in our DFT code, in a neutral periodic cell of the ideal crystal, of fixed size, at 0 K, with no zero-point energy or spin–orbit coupling. The learned potential PET-OMat-S 1.0 proposed starting structures, and gives none of the values. r²SCAN relaxed them with quicker settings: a 2×2×2 k-mesh, a smearing of 0.2 eV, coarser grids, larger cores for a host's late metals, and plane waves that fade out around 390 eV. r²SCAN's energies are single points at those structures, on a 5×5×5 mesh (interpolated from a coarser one) with that cutoff at 390 eV and a search for lower electronic and magnetic states, and are extrapolated from a smearing of 0.1 eV to none. PBEsol, RPBE and optB86b-vdW gave single points on the coarse mesh, with spin only where r²SCAN has moments and with those structures stretched to each one's own lattice, and take r²SCAN's correction for the mesh.", "definitions": "A solution energy is that of putting one guest atom in the crystal, and is positive where that costs energy. The guest comes from white (β) Sn. A removed host atom goes to a reservoir at either of two limits. Each is where the host meets that pure element (body-centred cubic Nb; diamond-cubic Si) or, if that comes first, where the other element's vacancies cost nothing. Each method has its own limits, which are named as in r²SCAN. These are outer bounds, which ignore antisites, the host's other compounds and any that the guest would form. A relaxation volume is by how much the defect would swell the crystal at a fixed shape (which the bulk modulus also assumes), from the cell's pressure. The strain energy is roughly what that swelling would take off the solution energy, and hasn't been taken off. A route's highest saddle includes the making of any vacancy, and so is its activation energy in equilibrium, along its easiest direction. Routes and sites that aren't listed aren't compared, and may be lower.", "known_errors": "These solution energies haven't been checked against measurements. Interstitials' barriers in compounds haven't been checked against measurements. In compounds, activation energies were on average 51% off the measured ones, and 9 of 10 were too high. That misses our mark for the values. In tests, a final mesh 1.6 times as dense moved 9 solution energies by 0.03 eV on average (0.9% of their size, and 0.06 eV at most). Cells of twice the size moved 15 solution energies by 0.05 eV on average (1.4% of their size, and 0.19 eV at most). VASP in our DFT code's place moved 9 solution energies by 0.01 eV on average (0.3% of their size, and 0.03 eV at most).", "host": {"name": "NbSi₂", "structure": "CrSi₂ type", "space_group": "P6_222 (180)", "r²SCAN lattice constants, Å": [4.795, 4.795, 6.582], "r²SCAN bulk modulus, GPa": 185, "supercell": "162 sites, at least 13.16 Å from their images", "formation energy, eV per atom": {"r²SCAN": -0.54, "PBEsol": -0.66, "RPBE": -0.53, "optB86b-vdW": -0.53}, "r²SCAN mean Bader charges, e": {"Nb": 0.9, "Si": -0.45}, "r²SCAN chemical potentials, in eV from the pure elements'": {"Nb-rich": {"Nb": 0.0, "Si": -0.8}, "Si-rich": {"Nb": -1.61, "Si": 0.0}}}, "sites": {"on the Nb site": {"solution energy, eV": {"against pure Nb": {"r²SCAN": 5.5, "PBEsol": 5.07, "RPBE": 5.1, "optB86b-vdW": 5.07}, "Nb-rich": {"r²SCAN": 5.5, "PBEsol": 5.07, "RPBE": 5.1, "optB86b-vdW": 5.07}, "Si-rich": {"r²SCAN": 3.89, "PBEsol": 3.09, "RPBE": 3.52, "optB86b-vdW": 3.47}}, "agreement": "r²SCAN, PBEsol, RPBE and optB86b-vdW put its value against pure Nb from 5.07 to 5.50 eV, a spread of 8% of r²SCAN's value.", "in r²SCAN": {"guest's nearest atoms' distances, Å": {"Si": [2.73, 2.73, 2.73, 2.73, 2.89, 2.89, 2.89, 2.89, 3.0, 3.01], "Nb": [3.23, 3.23, 3.24, 3.24]}, "guest's Bader charge, e": 0.41, "guest's Bader volume, Å³": 17.4, "guest's moment, μB": 0.0, "relaxation volume, Å³": 8.1, "those distances in the perfect crystal, Å": {"Si": [2.61, 2.61, 2.61, 2.61, 2.74, 2.74, 2.74, 2.74, 2.84, 2.84], "Nb": [3.25, 3.25, 3.25, 3.25]}, "guest's distance from the site, Å": 0.0, "largest move of a host atom, Å": 0.17, "strain energy of the fixed cell, eV": 0.02, "atoms around the guest (x y z from it, Å)": "Si 1.26 0.68 2.32; Si -1.26 -0.68 2.32; Si 1.26 -0.68 -2.32; Si -1.26 0.68 -2.32; Si -2.51 1.42 0.05; Si -2.51 -1.42 -0.05; Si 2.52 -1.42 0.05; Si 2.52 1.43 -0.05; Si 0.00 3.00 0.00; Si 0.00 -3.01 0.00; Nb 1.17 2.06 -2.19; Nb 1.17 -2.06 2.19; Nb -1.17 2.07 2.20; Nb -1.17 -2.07 -2.20"}}, "on the Si site": {"solution energy, eV": {"against pure Si": {"r²SCAN": 1.45, "PBEsol": 1.57, "RPBE": 1.54, "optB86b-vdW": 1.45}, "Nb-rich": {"r²SCAN": 0.65, "PBEsol": 0.59, "RPBE": 0.75, "optB86b-vdW": 0.65}, "Si-rich": {"r²SCAN": 1.45, "PBEsol": 1.57, "RPBE": 1.54, "optB86b-vdW": 1.45}}, "agreement": "r²SCAN, PBEsol, RPBE and optB86b-vdW put its value against pure Si from 1.45 to 1.57 eV, a spread of 8% of r²SCAN's value.", "in r²SCAN": {"guest's nearest atoms' distances, Å": {"Si": [2.68, 2.68, 2.77, 2.87, 2.87, 3.19, 3.19, 3.31, 3.31], "Nb": [2.7, 2.7, 2.81, 2.81, 2.87]}, "guest's Bader charge, e": -0.11, "guest's Bader volume, Å³": 17.4, "guest's moment, μB": 0.0, "relaxation volume, Å³": 9.4, "those distances in the perfect crystal, Å": {"Si": [2.56, 2.56, 2.63, 2.84, 2.84, 3.16, 3.16], "Nb": [2.61, 2.61, 2.74, 2.74, 2.84]}, "guest's distance from the site, Å": 0.04, "largest move of a host atom, Å": 0.11, "strain energy of the fixed cell, eV": 0.02, "atoms around the guest (x y z from it, Å)": "Si -1.24 0.67 2.27; Si -0.04 -1.41 -2.27; Nb 0.02 1.45 -2.28; Nb 1.27 -0.71 2.28; Si -2.40 -1.38 0.00; Nb 0.01 -2.81 -0.01; Nb -2.43 1.42 0.01; Nb 2.48 1.43 0.00; Si 2.53 -1.35 0.03; Si 0.10 2.87 -0.03; Si -1.17 -1.99 2.19; Si -2.31 -0.02 -2.19; Si 2.48 -0.01 -2.19; Si 1.23 2.16 2.19"}}, "added, as an interstitial": {"solution energy, eV": {"r²SCAN": 4.41, "PBEsol": 4.5, "RPBE": 4.47, "optB86b-vdW": 4.39}, "agreement": "r²SCAN, PBEsol, RPBE and optB86b-vdW put it from 4.39 to 4.50 eV, a spread of 2% of r²SCAN's value.", "in r²SCAN": {"form": "The guest is on a site of Si, 0.09 Å from its centre. Empty or shared site: Si (2.8 Å from the guest). An atom of Si (3.0 Å from the guest) lies off the sites, 2.25 Å from an atom of Si. An atom of Si (3.7 Å from the guest) lies off the sites, 2.24 Å from an atom of Si.", "guest's nearest atoms' distances, Å": {"Si": [2.68, 2.7, 2.8, 2.89, 2.98, 3.22, 3.22, 3.33, 3.37], "Nb": [2.71, 2.72, 2.84, 2.85, 2.87]}, "guest's moment, μB": 0.0, "relaxation volume, Å³": 26.5, "atoms around the guest (x y z from it, Å)": "Si 0.10 1.41 -2.27; Si 1.29 -0.68 2.28; Nb -1.19 0.69 2.34; Nb 0.08 -1.50 -2.27; Si 2.44 1.36 0.02; Nb 0.08 2.83 0.02; Nb 2.47 -1.43 0.02; Nb -2.45 -1.50 0.03; Si -0.04 -2.89 0.00; Si -2.25 1.92 0.39; Si 2.37 0.00 -2.17; Si 1.24 1.98 2.22; Si -1.17 -2.19 2.21; Si -2.22 -0.49 -2.48", "strain energy of the fixed cell, eV": 0.17}}}, "compared": {"Nb-rich": {"lowest of these sites": {"r²SCAN": "Si site", "PBEsol": "Si site", "RPBE": "Si site", "optB86b-vdW": "Si site"}, "each route's highest saddle over the guest on its lowest site, eV": {"as an interstitial": {"r²SCAN": 6.03, "PBEsol": 6.11, "RPBE": 5.85, "optB86b-vdW": 5.88}, "by Si vacancies": {"r²SCAN": 2.23, "PBEsol": 2.37, "RPBE": 2.04, "optB86b-vdW": 2.14}}, "lowest of these routes": {"r²SCAN": "by Si vacancies", "PBEsol": "by Si vacancies", "RPBE": "by Si vacancies", "optB86b-vdW": "by Si vacancies"}}, "Si-rich": {"lowest of these sites": {"r²SCAN": "Si site", "PBEsol": "Si site", "RPBE": "Si site", "optB86b-vdW": "Si site"}, "each route's highest saddle over the guest on its lowest site, eV": {"as an interstitial": {"r²SCAN": 5.23, "PBEsol": 5.12, "RPBE": 5.06, "optB86b-vdW": 5.08}, "by Si vacancies": {"r²SCAN": 3.03, "PBEsol": 3.36, "RPBE": 2.83, "optB86b-vdW": 2.94}}, "lowest of these routes": {"r²SCAN": "by Si vacancies", "PBEsol": "by Si vacancies", "RPBE": "by Si vacancies", "optB86b-vdW": "by Si vacancies"}}}, "run_times": ["r²SCAN relaxation of the perfect supercell, in our DFT code (162 atoms): 75 s on 16 vCPUs (AMD EPYC).", "r²SCAN single points at the full cutoff, on the fine mesh with a search for lower electronic states, and on the coarse mesh, in our DFT code, 6 runs (162 to 163 atoms): 31 to 39 s each on one H100.", "single points in PBEsol, RPBE, optB86b-vdW, in our DFT code, 4 runs (162 to 163 atoms): 11 to 23 s each on one H100.", "relaxations of a reference crystal or molecule in each functional, in our DFT code, 8 runs (1 to 9 atoms): 5 to 49 s each on 8 vCPUs (AMD EPYC).", "a search for single sites' forms with the learned potential PET-OMat-S 1.0, which only proposes structures, 2 runs (162 atoms): 84 to 94 s each on 4 vCPUs (AMD EPYC).", "r²SCAN relaxations of one site, in our DFT code, 2 runs (162 atoms): 117 to 152 s each on 8 vCPUs (AMD EPYC 9755).", "a search for forms and paths with the learned potential PET-OMat-S 1.0, which only proposes structures, 2 runs (163 atoms): 2,004 to 2,897 s each on 8 vCPUs (AMD EPYC).", "a stretch of the search for the lowest path, which is many r²SCAN relaxations and elastic bands, in our DFT code, 2 runs (163 atoms): 1,041 to 1,069 s each on one H100."]}